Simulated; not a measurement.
{"formula": "Cs3Pb2Cl4F3", "space_group": "Imm2", "property": "refractive index and optical absorption", "method": {"name": "r²SCAN with spin–orbit coupling, by independent particles, with the shift that would give HSE06's gap without the coupling, and without excitons, local fields or phonons", "program": "dft", "known_error": "In our tests it missed 15 measured gaps of compounds of Tl, Pb or Bi by 0.4 eV on average, mostly too low, and eight refractive indices were 4% too high."}, "notes": ["Each transition is smeared by 0.1 eV, which limits how well an onset is placed.", "In our tests on five halides of Tl or Pb, HSE06's gap with the coupling was 0.4 to 1.0 eV narrower than the measured one.", "The remaining notes are on the crystal's structure and ground state.", "Without spin–orbit coupling, the gap in r²SCAN+rVV10 of a halide of Tl or Pb is typically about 10% too narrow.", "With spin–orbit coupling a gap in r²SCAN+rVV10 is usually too narrow, so it needn't be nearer the real one than the gap without."], "structure": {"cell": {"a": 4.717, "b": 27.496, "c": 5.755}, "sites": [["Cs", "2a", 0, 0, 0], ["Cs", "4d", 0, 0.1832, 0.0531], ["Pb", "4d", 0, 0.413, 0.0963], ["Cl", "4d", 0, 0.3069, 0.0757], ["Cl", "4d", 0, 0.4091, 0.5889], ["F", "2b", 0, 0.5, 0.152], ["F", "4d", 0, 0.0856, 0.6671]], "relaxed_in": "r²SCAN+rVV10", "starting_structure": "a calculated one from the Alexandria database"}, "values": {"refractive_index_at_long_wavelengths": 1.77, "electronic_permittivity": 3.14, "refractive_index_at_589_nm": 1.83, "refractive_index_at_589_nm_by_polarisation": {"along a": 1.73, "along b": 1.81, "along c": 1.96}, "birefringence_at_long_wavelengths": 0.17, "birefringence_at_589_nm": 0.224, "abbe_number": 15, "onset_of_direct_absorption_at_1_per_μm_eV": 3.15, "onset_above_band_gap_eV": 0.06, "onset_of_direct_absorption_at_10_per_μm_eV": 3.88, "direct_absorption_at_589_nm_per_μm": 0, "efficiency_of_an_ideal_solar_cell_0.5_μm_thick_by_direct_absorption_percent": 3.0}, "ground_state": {"method": "r²SCAN+rVV10", "program": "dft", "energy_above_hull_meV_per_atom": 71, "magnetic_order": "none"}, "notes_on_the_results": {"notes": ["Every transition is moved up by 0.52 eV, which without the coupling would make the least direct gap 4.16 eV, as in HSE06. The coupling narrows r²SCAN's least direct gap by 1.01 eV, to 2.62 eV, which the shift makes 3.15 eV. It narrows r²SCAN's band gap by 1.04 eV, and the same change turns the 4.12 eV in HSE06 into 3.08 eV.", "The polarisations' onsets lie close together: their spread, from where one reaches 1 per μm to where all do, is 0.05 eV.", "Up to 10 eV, the mean ε₂, smoothed by 0.1 eV, has peaks of 2.3 at 5.7 eV and 2.2 at 8.3 eV.", "Sunlight (AM1.5G) offers 1.4 mA/cm² above the band gap of 3.08 eV, of which a film 500 nm thick on a mirror, with no reflection at its front, absorbs 1.2 by direct transitions. With only the radiative loss of a perfect absorber with that gap, a film's efficiency would be 3.0%.", "Without the coupling, by the same functional and shift, absorption would reach 1 per μm at 4.16 eV, which is 0.04 eV above its band gap of 4.12 eV; the spread between polarisations would be 0.21 eV; the index at 589 nm would be 1.79; the Abbe number would be 22.6; a film's efficiency would be 0.0%."]}, "run_times": {"this_property": ["r²SCAN single point, 2 runs (12 atoms): 16 s (25 k-points) and 35 s (100 k-points) on 4 vCPUs (Intel Xeon).", "r²SCAN single point with band energies (12 atoms, 25 k-points, bands at 50 k-points): 12 s on 16 vCPUs (Intel Xeon).", "r²SCAN single point with band energies (12 atoms, 25 k-points, bands at 31 k-points): 31 s on 4 vCPUs (Intel Xeon).", "HSE06 single point with band energies (12 atoms, 25 k-points, bands at 4 k-points): 13 s on 16 vCPUs (AMD EPYC).", "r²SCAN+SOC single point with band energies (12 atoms, 25 k-points, with a search for the band edges over many further k-points): 20 s on 16 vCPUs (Intel Xeon).", "r²SCAN+SOC single point with independent-particle optics (12 atoms, 64 k-points, 1,728-point k-mesh for the optics, 236 bands): 14 min on 16 vCPUs (Intel Xeon).", "r²SCAN single point with independent-particle optics (12 atoms, 64 k-points, 1,728-point k-mesh for the optics, 118 bands): 3.5 min on 16 vCPUs (Intel Xeon).", "r²SCAN single point with independent-particle optics (12 atoms, 48 k-points, 24-point k-mesh for the optics, 118 bands, k·p interpolation between the k-points): 1.8 min on 4 vCPUs (Intel Xeon).", "Together these used 5.0 vCPU-hours."]}}